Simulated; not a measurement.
{"formula": "LiTl2SrI5", "space_group": "Cmc2_1", "property": "Bader charges", "method": {"name": "r²SCAN+rVV10, with Bader's analysis of the density", "program": "our DFT code", "known_error": "In our tests on over 100 crystals, our DFT code's and VASP's mean charges of an element differed by 0.01 e in the median, and by about 0.3 e at most, in perchlorates, where our DFT code's match a calculation with all the electrons."}, "notes": ["Sites are numbered by element in the order of the structure's list, and are given only where an element's atoms differ by 0.05 e or more.", "A Bader charge is not an oxidation state: in a salt it's usually smaller, and in an alloy it also counts how the atoms share the space.", "Our own script averages the atoms' charges, and gives any maximum of the density on a bond between two like atoms of a non-metal or metalloid to those atoms.", "The values leave out spin–orbit coupling.", "The remaining notes are on the crystal's structure and ground state.", "Without spin–orbit coupling, the gap in r²SCAN+rVV10 of a halide of Tl or Pb is typically about 10% too narrow.", "With spin–orbit coupling a gap in r²SCAN+rVV10 is usually too narrow, so it needn't be nearer the real one than the gap without."], "values": {"mean_charges_e": {"Li": 0.89, "Tl": 0.63, "Sr": 1.53, "I": -0.74}, "charges_of_unlike_sites_e": {"I1": -0.68, "I2": -0.67, "I3": -0.79, "I4": -0.73, "I5": -0.82}, "mean_basin_volumes_Å3": {"Li": 4.1, "Tl": 33.1, "Sr": 20.3, "I": 50.9}}, "structure": {"cell": {"a": 4.726, "b": 20.139, "c": 14.492}, "sites": [["Li", "4a", 0, 0.0507, 0], ["Tl", "4a", 0, 0.3793, 0.0938], ["Tl", "4a", 0, 0.3938, 0.7428], ["Sr", "4a", 0, 0.3008, 0.4001], ["I", "4a", 0, 0.0076, 0.6656], ["I", "4a", 0, 0.1407, 0.4153], ["I", "4a", 0, 0.1874, 0.0568], ["I", "4a", 0, 0.2088, 0.7462], ["I", "4a", 0, 0.4634, 0.4046]], "relaxed_in": "r²SCAN+rVV10", "starting_structure": "a calculated one from the Alexandria database"}, "ground_state": {"method": "r²SCAN+rVV10", "program": "our DFT code", "energy_above_hull_meV_per_atom": 6, "magnetic_order": "none"}, "run_times": {"this_property": ["Our DFT code, r²SCAN+rVV10 single point with Bader charges (18 atoms, 81 k-points): 19 s on 16 vCPUs (AMD EPYC)."]}}